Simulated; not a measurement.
{"formula": "MgPtAl5", "space_group": "P4/mmm", "property": "plasma frequency and Fermi velocity", "method": {"name": "r²SCAN", "program": "The DFT code and BoltzTraP2 26.3.1", "known_error": "In our tests on 28 metals, its plasma frequencies missed the measured ones by 13% in the median and were mostly too high, most of all in the magnets Fe and FeSn, at 1.7 and 2.6 times the measured."}, "notes": ["BoltzTraP2 interpolated the bands from 405 irreducible k-points. The sums over the Fermi surface are at 300 K, without spin–orbit coupling. The plasma frequency is Drude's, unscreened. All electrons are taken to have one mean free path λ, which isn't calculated. Correlations that make electrons heavier are left out."], "structure": {"cell": {"a": 4.218, "c": 6.787}, "sites": [["Mg", "1a", 0, 0, 0], ["Pt", "1b", 0, 0, 0.5], ["Al", "1c", 0.5, 0.5, 0], ["Al", "4i", 0, 0.5, 0.2902]], "relaxed_in": "r²SCAN", "starting_structure": "a calculated one from the Alexandria database"}, "values": {"plasma_frequency_eV": 6.24, "rms_fermi_velocity_1e5_m_per_s": 9.21, "resistivity_times_mean_free_path_1e-16_ohm_m2": 12.3, "lowest_plasma_frequency_eV": 5.87, "highest_plasma_frequency_eV": 6.42, "resistivity_times_mean_free_path_along_best_axis_1e-16_ohm_m2": 11.6, "resistivity_times_mean_free_path_along_worst_axis_1e-16_ohm_m2": 14.0}, "ground_state": {"method": "r²SCAN", "program": "dft", "energy_above_hull_meV_per_atom": 68, "magnetic_order": "none"}, "notes_on_the_results": {"notes": ["The plasma frequency is 6.42 eV in the ab plane and 5.87 along c, with a root mean square of 6.24. On their own k-mesh, these sums have 0.30 states per eV and atom at the Fermi level.", "The resistivity times λ is 11.6 × 10⁻¹⁶ Ω m² in the ab plane and 14.0 along c, with a harmonic mean of 12.3."]}, "run_times": {"this_property": ["r²SCAN single point with band energies, 2 runs (7 atoms, 384 k-points): 12 s (bands at 168 k-points) and 13 s (bands at 75 k-points) on 4 vCPUs (AMD EPYC).", "r²SCAN single point with band energies, 3 runs (7 atoms, 384 k-points): from 6 s (bands at 320 k-points) to 8 s (bands at 405 k-points) on 16 vCPUs (AMD EPYC), summing to 20 s.", "BoltzTraP2, band interpolation and Boltzmann transport, 3 runs (7 atoms, 5 bands): from 8 s (405 irreducible k-points) to 11 s (168 irreducible k-points) on 4 vCPUs (AMD EPYC), summing to 30 s.", "Together these used 9.0 vCPU-minutes."]}}